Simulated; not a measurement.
{"formula": "Au3SnBi", "space_group": "P2_1/c", "property": "plasma frequency and Fermi velocity", "method": {"name": "r²SCAN", "program": "The DFT code and BoltzTraP2 26.3.1", "known_error": "In our tests on 28 metals, its plasma frequencies missed the measured ones by 13% in the median and were mostly too high, most of all in the magnets Fe and FeSn, at 1.7 and 2.6 times the measured."}, "notes": ["BoltzTraP2 interpolated the bands from 6902 irreducible k-points. The sums over the Fermi surface are at 300 K, without spin–orbit coupling. The plasma frequency is Drude's, unscreened. All electrons are taken to have one mean free path λ, which isn't calculated. Correlations that make electrons heavier are left out."], "values": {"plasma_frequency_eV": 3.78, "rms_fermi_velocity_1e5_m_per_s": 5.87, "resistivity_times_mean_free_path_1e-16_ohm_m2": 21.7, "lowest_plasma_frequency_eV": 3.52, "highest_plasma_frequency_eV": 4.02, "resistivity_times_mean_free_path_along_best_axis_1e-16_ohm_m2": 19.3, "resistivity_times_mean_free_path_along_worst_axis_1e-16_ohm_m2": 24.9}, "structure": {"cell": {"a": 9.572, "b": 6.529, "c": 7.725, "beta": 107.84}, "sites": [["Au", "4e", 0.1062, 0.1673, 0.0508], ["Au", "4e", 0.2316, 0.0053, 0.4048], ["Au", "4e", 0.3413, 0.6252, 0.6156], ["Sn", "4e", 0.4641, 0.2549, 0.5643], ["Bi", "4e", 0.1158, 0.5934, 0.221]], "relaxed_in": "r²SCAN", "starting_structure": "a calculated one from the Alexandria database"}, "ground_state": {"method": "r²SCAN", "program": "dft", "energy_above_hull_meV_per_atom": 58, "magnetic_order": "none"}, "notes_on_the_results": {"notes": ["The plasma frequency is 4.02 eV at 21° from the normal to the ab plane, 3.80 along b and 3.52 at 10° from [10−1], with a root mean square of 3.78. On their own k-mesh, these sums have 0.37 states per eV and atom at the Fermi level.", "The resistivity times λ is 19.3 × 10⁻¹⁶ Ω m² at 19° from [101], 21.6 along b and 24.9 at 6° from [10−1], with a harmonic mean of 21.7."]}, "run_times": {"this_property": ["r²SCAN single point with band energies, 24 runs (20 atoms, 100 k-points): from 43 s (bands at 53 k-points) to 4.0 min (bands at 635 k-points) on 16 vCPUs, summing to 51 min.", "BoltzTraP2, band interpolation and Boltzmann transport, 5 runs (20 atoms, 8 bands): from 3 s (53 irreducible k-points) to 47 s (2,540 irreducible k-points) on 4 vCPUs (AMD EPYC), summing to 70 s.", "BoltzTraP2, band interpolation and Boltzmann transport (20 atoms, 8 bands, 6,902 irreducible k-points): 1.9 min on 32 vCPUs (Intel Xeon).", "Together these used 15 vCPU-hours."]}}